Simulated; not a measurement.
{"formula": "YbRhF6", "space_group": "Fm-3m", "property": "electric field gradients and quadrupole couplings", "method": {"name": "r²SCAN", "program": "dft", "known_error": "In our tests on 74 crystals, none a known magnet or with a U, 83 quadrupole couplings lay typically 10% from the measured ones, but small ones can be far off, and in four salts with nearly degenerate d orbitals Fe's Mössbauer splittings were mostly 1.6 to 3 times too large."}, "notes": ["The gradients are for atoms at rest. Vzz is the tensor's principal value of largest size.", "Spin–orbit coupling is left out, which can move the gradients at and beside Yb. In our tests it moved some heavy elements' by next to nothing, and Bi's in Bi₂Se₃ by over half.", "The gradients are those of the magnetic state, whose order, uneven filling of the orbitals or slight distortion can give a site a gradient or an asymmetry that the structure's symmetry forbids. Where it makes a site's atoms differ, the largest is given.", "The remaining notes are on the crystal's structure and ground state.", "r²SCAN binds trivalent Yb too weakly, by about 0.6 eV for each Yb atom beyond its usual error, and divalent YbCl₂ by 0.4, in our tests against measurement. It also puts Yb's filled 4f levels too high, which narrows the gap of a compound of divalent Yb or closes it.", "Beside the open 4f shell of trivalent Ce, Eu or Yb, the gap in r²SCAN usually opens at the 4f levels, and was 4 to 8 times too narrow in our tests on five oxides.", "r²SCAN can choose the wrong magnetic order, or give one to a crystal that really has none."], "caution": "The crystal's structure or ground state is in some doubt; see the notes after the results.", "values": {"sites": {"Yb": {"Vzz_1e21_V_per_m2": null}, "Rh": {"Vzz_1e21_V_per_m2": 0.86, "asymmetry": 0.0}, "F": {"Vzz_1e21_V_per_m2": 15.9, "asymmetry": 0.03, "Vzz_axis": "along ⟨100⟩ (along its bonds to Rh and Yb)"}}}, "structure": {"cell": {"a": 8.203}, "sites": [["Yb", "4a", 0, 0, 0], ["Rh", "4b", 0.5, 0.5, 0.5], ["F", "24e", 0.2602, 0, 0]], "relaxed_in": "r²SCAN", "starting_structure": "a calculated one from the Open Quantum Materials Database"}, "ground_state": {"method": "r²SCAN", "program": "dft", "energy_above_hull_meV_per_atom": 67, "magnetic_order": "ferromagnetic", "kind_of_order_is_decided_in_this_method": false}, "notes_on_the_results": {"notes": ["In 10²¹ V/m², Vzz comes out as −2.1 (asymmetry 0.00) at Yb. That isn't given as a value, since the f shell may be partly filled, and this calculation can't be relied on for which of its orbitals are filled.", "Among the atoms of F, Vzz lies along 3 different directions.", "By Löwdin's projections, F's p orbital along the axis of Vzz holds 1.72 electrons, and the two across it 1.93 each on average. These counts move charge from anions to cations, so they compare only between sites with like neighbours, and to about 0.03 electron. In our tests such counts followed large changes of a gradient, but not always those of about 10%.", "The remaining notes are on the crystal's structure and ground state.", "Another structure of this formula, one built by analogy with a form of CaRhF₆, in space group R-3, lies 19 meV per atom below the crystal.", "The magnetic order is undecided, since the lowest states are too close to rank with confidence.", "A distortion to a lower symmetry strains the crystal by up to 0.5%, which is averaged out in the structure that is given."]}, "run_times": {"this_property": ["r²SCAN single point with electric field gradients, 2 runs (8 atoms, 7×7×7 k-mesh, spin-polarised): 34 to 53 s each on 4 vCPUs (Intel Xeon).", "r²SCAN single point (8 atoms, 7×7×7 k-mesh, spin-polarised): 39 s on 4 vCPUs (Intel Xeon).", "Together these used 8.4 vCPU-minutes."]}}